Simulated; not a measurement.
{"formula": "CaSnO3", "space_group": "Pnma", "property": "relaxed structure and ground state", "method": {"name": "BLYP", "program": "dft", "in_general": "The crystal is relaxed with density functional theory in a plane-wave PAW code, using BLYP, a GGA functional, with spin. DFT starts from a learned potential's guess (PET-MAD or PET-OMat) where that lies near the starting structure, and from the starting structure too where the guess goes far. A few collinear magnetic orders are tried wherever a moment survives, and the relaxation keeps the starting symmetry unless such an order lowers it. All this is at 0 K, for perfectly ordered crystals, without zero-point energy, spin–orbit coupling, a Hubbard U or long-range dispersion forces."}, "structure": {"cell": {"a": 5.8, "b": 8.076, "c": 5.627}, "sites": [["Ca", "4c", 0.0531, 0.25, 0.4857], ["Sn", "4a", 0, 0, 0], ["O", "4c", 0.4558, 0.25, 0.609], ["O", "8d", 0.2006, 0.5575, 0.6969]], "relaxed_in": "BLYP", "starting_structure": "a measured one from the Crystallography Open Database", "before_relaxation": {"space_group": "Pnma", "cell": {"a": 5.681, "b": 7.906, "c": 5.532}, "sites": [["Ca", "4c", 0.0509, 0.25, 0.4869], ["Sn", "4a", 0, 0, 0], ["O", "4c", 0.4615, 0.25, 0.5994], ["O", "8d", 0.2019, 0.5514, 0.6992]]}}, "values": {"volume_Å3_per_atom": 13.18, "density_g_per_cm3": 5.21, "formation_energy_eV_per_atom": -2.248, "band_gap_eV": 2.13, "least_direct_gap_eV": 2.21, "magnetic_order": "none"}, "measured": ["Measured at an unlisted temperature: a = 5.681 Å, b = 7.906 Å and c = 5.532 Å (Vegas et al., Acta Crystallographica B, 1986; COD 9015404). The relaxed volume is 6.1% larger. In the measured cell, the relaxed fractional coordinates put every atom within 0.07 Å of its measured place."], "notes_on_the_results": {"notes": ["Relaxed CaSnO₃: space group Pnma, 20 atoms in the primitive cell, 13.18 Å³ per atom, 5.21 g/cm³", "Neighbours: Ca has 8 O at 2.35 to 2.88 Å [1 more O at 3.39 Å]. Sn has 6 O (2 at 2.11, 2 at 2.12 and 2 at 2.13 Å) [SnO₆ octahedron]. O1 has 2 Sn at 2.13 Å (144° apart) and 2 Ca at 2.35 and 2.44 Å. O2 has 2 Sn at 2.11 and 2.12 Å (146° apart) and 3 Ca (1 at 2.37, 1 at 2.66 and 1 at 2.88 Å). The shortest Ca–Sn distance is 3.29 Å and Ca–Ca 3.93 Å.", "Formation energy: −2.248 eV per atom, from fcc Ca (space group Fm-3m), grey Sn (space group Fd-3m) and O₂ molecules.", "Magnetism: no moments survive from a start with parallel spins.", "Band gap (BLYP): 2.13 eV, indirect, from the zone-boundary point k = (0.5, 0, 0.5) to Γ. The least direct gap is 2.21 eV, at Γ. Here k is in the reciprocal axes of the conventional cell."]}, "run_times": {"this_calculation": ["BLYP single point, 2 runs (20 atoms): 15 s (150 k-points) and 26 s (36 k-points, spin-polarised) on 4 vCPUs.", "BLYP relaxation (20 atoms, 36 k-points, 7 steps): 23 s on 4 vCPUs (Intel Xeon).", "BLYP single point with band energies (20 atoms, 36 k-points, bands at 73 k-points): 9 s on 16 vCPUs (Intel Xeon).", "BLYP single point with band energies (20 atoms, 36 k-points, bands at 14 k-points): 12 s on 4 vCPUs (AMD EPYC).", "Together these used 7.5 vCPU-minutes."]}}